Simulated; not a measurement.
{"series": "Sc through sheets with a six-atom hole (one ring) whose 6 rim atoms each carry one H", "what_changes": "the sheet", "about": "These values are gathered from the members' own records, and the series may have further members that aren't given here. A pair of members is compared in the methods that have both. The methods disagree on it if two put it in opposite orders, each by more than any stated margin, and it's otherwise too close to tell if one is within that margin. Signs are counted likewise. A percentage is null where the mean size is within the margin. Agreement between methods doesn't show that they're right.", "quantities": [{"quantity": "the barrier for one neutral atom to pass through, from where it lands on the upper face (0 where it falls into the opening; a low one can hide a deep trap, as it leaves out the energy to get away), in eV", "methods_and_checks": ["Plane-wave PAW DFT in our DFT code, on a neutral, free-standing sheet. r²SCAN+rVV10 (in TaS₂ and NbS₂, rev-vdW-DF2) relaxed the minima and paths, which the learned potential PET-MAD-S 1.6 proposed, and the other functionals are single points at its structures. The barriers are unchecked, as we found no measured one for a metal's passage through a known opening. Against related measurements, mostly on supported sheets or bulk crystals, r²SCAN+rVV10 missed two of our marks. Taking a top under the free atom's energy plus 0.3 eV as passable, it gave 4 of 5 reported outcomes (3 of them inferred with DFT's help), but not the only one that was blocked, Au at bilayer silica. For K on graphene it gave a binding 46% (0.46 eV) stronger, and a height just over 7% lower, than those on graphite, against marks of 25% and 7%. It met our marks on 6 bond lengths in graphene's holes (1.2% off on average; 4 are EXAFS fits of N-doped carbon powders) and on adatoms' sites and magnetism (5 of 6 right, but not Co's site). The search can miss a lower path or minimum. A second one, with other random starts and twice the effort, moved 5 of 58 random cases' barriers by over 0.1 eV: one down by 0.4 eV (53%), and four up by 8 to 14%. Another learned potential led DFT to a barrier over 0.1 eV lower in 2 of 27 (by 4 to 5%), and to such a deeper minimum in 1 of 28 (by 7% of its binding). Cells about twice as large moved 10 barriers by 0.05 eV on average (1.5% of their mean, but 45% of the smallest), and their binding energies by up to 7%, though the cases that depend most on the k-mesh weren't among them. In 4 cases VASP, on the same structures, differed by up to 0.02 eV in the barrier (at most 8%) and up to 0.13 eV in the binding energy (29% of that one)."], "members": [{"member": "graphene", "r²SCAN+rVV10": 0.99, "HSE06+rVV10": 1.24, "rev-vdW-DF2": 1.0, "RPBE": 1.01}, {"member": "monolayer h-BN", "r²SCAN+rVV10": 0.55, "HSE06+rVV10": 0.69, "rev-vdW-DF2": 0.51, "RPBE": 0.43}], "agreement": {"margin": 0.1, "all methods": {"on_each_member's_sign": {"agree": 2, "disagree": 0}, "on_each_pair's_order": {"agree": 1, "disagree": 0}}, "HSE06+rVV10 against r²SCAN+rVV10": {"on_each_member's_sign": {"agree": 2, "disagree": 0}, "on_each_pair's_order": {"agree": 1, "disagree": 0}, "mean_difference": 0.195, "mean_absolute_difference_as_percent_of_the_mean_size": 25.3, "mean_absolute_difference_in_changes_between_members_as_percent_of_their_mean_size": 25.0}, "rev-vdW-DF2 against r²SCAN+rVV10": {"on_each_member's_sign": {"agree": 2, "disagree": 0}, "on_each_pair's_order": {"agree": 1, "disagree": 0}, "mean_difference": -0.015, "mean_absolute_difference_as_percent_of_the_mean_size": 3.2, "mean_absolute_difference_in_changes_between_members_as_percent_of_their_mean_size": 11.4}, "RPBE against r²SCAN+rVV10": {"on_each_member's_sign": {"agree": 2, "disagree": 0}, "on_each_pair's_order": {"agree": 1, "disagree": 0}, "mean_difference": -0.05, "mean_absolute_difference_as_percent_of_the_mean_size": 9.1, "mean_absolute_difference_in_changes_between_members_as_percent_of_their_mean_size": 31.8}}}, {"quantity": "the atom's binding energy in the deepest minimum that was found at the opening with the sheet's atoms in their places, from the free atom (positive where it binds), in eV", "methods_and_checks": ["Plane-wave PAW DFT in our DFT code, on a neutral, free-standing sheet. r²SCAN+rVV10 (in TaS₂ and NbS₂, rev-vdW-DF2) relaxed the minima and paths, which the learned potential PET-MAD-S 1.6 proposed, and the other functionals are single points at its structures. The barriers are unchecked, as we found no measured one for a metal's passage through a known opening. Against related measurements, mostly on supported sheets or bulk crystals, r²SCAN+rVV10 missed two of our marks. Taking a top under the free atom's energy plus 0.3 eV as passable, it gave 4 of 5 reported outcomes (3 of them inferred with DFT's help), but not the only one that was blocked, Au at bilayer silica. For K on graphene it gave a binding 46% (0.46 eV) stronger, and a height just over 7% lower, than those on graphite, against marks of 25% and 7%. It met our marks on 6 bond lengths in graphene's holes (1.2% off on average; 4 are EXAFS fits of N-doped carbon powders) and on adatoms' sites and magnetism (5 of 6 right, but not Co's site). The search can miss a lower path or minimum. A second one, with other random starts and twice the effort, moved 5 of 58 random cases' barriers by over 0.1 eV: one down by 0.4 eV (53%), and four up by 8 to 14%. Another learned potential led DFT to a barrier over 0.1 eV lower in 2 of 27 (by 4 to 5%), and to such a deeper minimum in 1 of 28 (by 7% of its binding). Cells about twice as large moved 10 barriers by 0.05 eV on average (1.5% of their mean, but 45% of the smallest), and their binding energies by up to 7%, though the cases that depend most on the k-mesh weren't among them. In 4 cases VASP, on the same structures, differed by up to 0.02 eV in the barrier (at most 8%) and up to 0.13 eV in the binding energy (29% of that one)."], "members": [{"member": "graphene", "r²SCAN+rVV10": 1.9, "HSE06+rVV10": 1.61, "rev-vdW-DF2": 1.9, "RPBE": 1.31}, {"member": "monolayer h-BN", "r²SCAN+rVV10": 0.82, "HSE06+rVV10": 0.52, "rev-vdW-DF2": 0.78, "RPBE": 0.22}], "agreement": {"margin": 0.1, "all methods": {"on_each_member's_sign": {"agree": 2, "disagree": 0}, "on_each_pair's_order": {"agree": 1, "disagree": 0}}, "HSE06+rVV10 against r²SCAN+rVV10": {"on_each_member's_sign": {"agree": 2, "disagree": 0}, "on_each_pair's_order": {"agree": 1, "disagree": 0}, "mean_difference": -0.295, "mean_absolute_difference_as_percent_of_the_mean_size": 21.7, "mean_absolute_difference_in_changes_between_members_as_percent_of_their_mean_size": 0.9}, "rev-vdW-DF2 against r²SCAN+rVV10": {"on_each_member's_sign": {"agree": 2, "disagree": 0}, "on_each_pair's_order": {"agree": 1, "disagree": 0}, "mean_difference": -0.02, "mean_absolute_difference_as_percent_of_the_mean_size": 1.5, "mean_absolute_difference_in_changes_between_members_as_percent_of_their_mean_size": 3.7}, "RPBE against r²SCAN+rVV10": {"on_each_member's_sign": {"agree": 2, "disagree": 0}, "on_each_pair's_order": {"agree": 1, "disagree": 0}, "mean_difference": -0.595, "mean_absolute_difference_as_percent_of_the_mean_size": 43.8, "mean_absolute_difference_in_changes_between_members_as_percent_of_their_mean_size": 0.9}}}]}